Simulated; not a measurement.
{"material": "amorphous SiO₂/largely crystalline HfO₂ with an oxide layer of In", "family": "dipole layers between amorphous silica and largely crystalline hafnia", "design": {"dopant": "In", "codopant": null, "share": 50}, "added_cations_1e14_per_cm2": {"In": 7.26}, "method": "Learned potentials made this structure. NEP89 quenched the two films, and PET-MAD relaxed them, and then, with every mass set to 25 u, melted the middle of the stack at 5000 K, held it at 3200 K for 4.5 ps, cooled it to 1400 K in 9 ps and then to 100 K, and relaxed it. r²SCAN at 500 eV (PAW, Γ point, dipole correction) then relaxed it for up to 12 steps, towards 0.12 eV/Å. Atoms tagged 0 stayed where the potentials put them, and those tagged 2 moved as one body. The undoped stacks' and crystalline oxides' values were calculated beforehand in the DFT code, with the same PAW files. A threshold shift is the vacuum step of a blank, which is the same stack with a layer of HfO₂, less this stack's.", "check_against_measurements": "This method missed its check: for six elements, differences between mean shifts were 0.32 V off, where 0.25 was allowed and predicting no change gives 0.44. That supports a large change's direction, and not its size. The other quantities are unchecked. No measured shift was compared for In.", "limits": "There is no silicon channel, gate metal or fixed charge, and the layer was put at the interface by hand. The potentials have no explicit long-range electrostatics. PET-MAD's energies favour large dipoles more than r²SCAN's do, so it probably exaggerates differences between layers. The slab's free faces can set its gap. The melt's height is fixed by an assumed volume for each oxide, which the added thickness mostly repeats.", "note": "This is one small glass. Its step scatters from glass to glass by 0.6 to 1.2 V, depending on the layer, so only the mean of many is a prediction. A state's shares are as the DFT code divides it among the atoms, and another division would give other shares.", "zero_of_the_shifts": "The blank only adds HfO₂ to HfO₂, which should shift nothing, yet its vacuum step lies 0.26 ± 0.05 V from that of the stack with no layer, for an unknown cause. So the zero of these shifts is unsure by about that much, and those from the blank were mostly more negative than the measured ones. This layer's mean shift is negative from the blank and positive from the stack with no layer, so the calculation doesn't show which way it moves a threshold.", "threshold_shift_of_all_cells_V": {"mean": -0.026, "standard_error": 0.066, "cells": 124, "mean_from_the_stack_with_no_layer": 0.25}, "left_out_of_the_mean_because": "the gap was under 0.2 eV", "r2SCAN": {"vacuum_step_hafnia_less_silica_eV": -1.477, "slab_gap_eV": 0.017, "highest_filled_state_shares": {"O": 0.91, "Si": 0.02, "Hf": 0.01, "In": 0.06}, "lowest_empty_state_shares": {"O": 0.95, "Si": 0.01, "Hf": 0.03, "In": 0.02}, "threshold_shift_V": 0.729, "largest_force_left_eV_per_angstrom": 0.092, "dopants": {"In": {"effective_coordination_number": 3.99, "oxygen_bond_angstrom": 2.087, "share_of_its_oxygens_on_Si": 0.5, "share_of_its_oxygens_on_Hf": 0.58}}, "Si_O_Si_bridges": 39, "oxygens_on_one_Si": 18, "O_O_bonds": 0}, "structure_from_the_learned_potentials": {"cell_angstrom": [10.5, 10.5, 29.0], "elements": "O Si Si O Si Si O O O O O O O O Si Si O Si O O Si O Si O O O O O O O O O Si Si Si Si O Si O O O O O O O O O Si Si Si O O Si O Si Si Si O O Si O Si O O O O O O O O Si O O O O Hf O Hf Hf O O Hf O O Hf O O O O O O O O O Hf O O O O Hf Hf O Hf Hf Hf O O Hf O Hf O O Hf Hf Hf O Hf O Hf Hf O Hf O O O O O O O O O O O O Hf O O Hf O O Hf Hf O O O O O O In O In O O In O In In O In O In In O O", "tags": "00111101010010011110101010000111100000111001111110000100010111100000100121211221211121122222111212121221122221222221121211111112212111122221121211111111111111111111", "positions_angstrom": [[3.792, 8.636, 7.873], [7.759, 6.128, 6.14], [10.028, 1.266, 9.746], [6.046, 8.115, 12.928], [0.289, 8.648, 9.268], [1.875, 0.777, 14.556], [2.529, 9.743, 5.944], [4.094, 5.185, 10.052], [0.84, 8.974, 7.747], [9.68, 7.372, 9.19], [9.82, 1.981, 8.276], [0.315, 0.647, 6.256], [1.891, 0.326, 12.998], [5.934, 2.507, 5.85], [5.158, 8.145, 8.614], [7.637, 0.254, 11.211], [10.228, 4.445, 14.345], [3.118, 1.512, 9.2], [3.195, 0.245, 15.367], [5.305, 6.587, 8.232], [3.294, 0.399, 12.145], [7.894, 6.068, 7.751], [4.774, 5.337, 11.512], [7.062, 10.428, 5.804], [6.628, 3.131, 10.028], [6.581, 5.103, 5.692], [7.075, 1.338, 8.002], [5.059, 8.904, 5.567], [7.426, 7.683, 5.731], [3.015, 0.673, 10.575], [7.736, 0.425, 12.818], [6.208, 0.632, 10.512], [7.501, 4.222, 10.913], [0.003, 4.905, 6.279], [1.467, 10.311, 7.029], [2.9, 5.617, 6.073], [6.392, 8.9, 7.872], [5.436, 4.038, 6.157], [1.355, 6.824, 13.588], [5.21, 8.313, 10.226], [0.549, 2.143, 10.591], [0.161, 3.307, 6.126], [8.515, 2.015, 5.953], [6.418, 5.423, 11.306], [4.288, 1.421, 12.832], [10.314, 10.157, 9.669], [4.295, 4.191, 12.444], [8.629, 4.019, 13.961], [6.107, 1.689, 9.281], [7.073, 1.446, 6.384], [10.377, 5.223, 7.878], [4.625, 1.343, 8.581], [3.629, 8.592, 6.237], [8.676, 4.928, 9.97], [6.535, 8.962, 6.233], [9.963, 1.967, 6.656], [4.356, 5.309, 8.497], [3.584, 7.505, 14.986], [9.2, 5.596, 5.558], [2.384, 6.489, 14.851], [2.838, 3.078, 9.311], [4.813, 8.203, 11.812], [1.337, 8.104, 10.359], [1.372, 5.433, 5.605], [4.016, 4.548, 5.486], [2.956, 5.472, 7.699], [5.168, 4.098, 7.773], [2.117, 0.875, 8.103], [8.035, 5.43, 14.629], [3.246, 7.139, 5.666], [9.157, 5.873, 8.731], [8.617, 1.338, 10.522], [4.152, 7.388, 23.514], [1.106, 6.556, 15.974], [0.654, 10.202, 23.469], [5.694, 7.939, 18.752], [3.682, 1.078, 18.103], [0.654, 3.582, 21.979], [4.154, 8.834, 21.992], [5.178, 2.402, 15.619], [5.906, 4.997, 21.497], [2.338, 2.515, 18.853], [2.349, 4.325, 17.828], [6.346, 10.04, 15.273], [4.153, 3.581, 21.981], [0.942, 2.345, 17.269], [7.974, 9.228, 10.823], [5.906, 10.247, 21.507], [0.653, 4.947, 23.454], [7.651, 10.201, 23.468], [7.656, 4.948, 23.454], [2.404, 4.996, 21.498], [7.594, 3.694, 19.846], [8.233, 3.855, 12.343], [2.855, 9.654, 18.624], [7.651, 2.144, 23.51], [9.69, 9.286, 18.334], [7.651, 7.388, 23.512], [6.268, 4.51, 17.393], [5.903, 6.244, 23.084], [0.188, 7.611, 17.747], [4.152, 2.142, 23.512], [0.654, 8.835, 21.994], [7.918, 5.917, 17.285], [8.233, 10.391, 14.638], [2.404, 2.467, 21.697], [9.404, 7.721, 21.702], [7.654, 8.835, 21.993], [9.402, 10.247, 21.512], [5.798, 4.688, 19.323], [5.903, 7.72, 21.701], [2.403, 10.248, 21.51], [9.403, 6.242, 23.084], [9.402, 1.0, 23.093], [2.403, 6.243, 23.084], [1.723, 7.527, 19.061], [9.433, 3.677, 19.062], [0.654, 2.144, 23.509], [0.235, 0.404, 17.298], [5.903, 0.996, 23.091], [8.823, 8.565, 14.135], [8.042, 0.112, 18.528], [7.068, 6.352, 19.07], [6.424, 7.35, 16.816], [0.794, 3.531, 19.875], [3.853, 9.368, 12.252], [6.526, 1.165, 17.684], [9.402, 2.468, 21.698], [4.158, 10.2, 23.466], [4.57, 9.167, 17.378], [4.154, 4.947, 23.454], [4.186, 8.845, 19.882], [1.473, 9.246, 17.166], [1.447, 0.589, 19.044], [9.874, 6.61, 14.514], [9.404, 4.996, 21.496], [5.902, 2.468, 21.698], [7.652, 3.583, 21.98], [2.404, 7.722, 21.702], [4.048, 3.6, 19.8], [4.821, 0.588, 16.482], [2.403, 0.998, 23.092], [7.154, 9.113, 19.524], [0.654, 7.388, 23.513], [4.527, 6.272, 19.166], [4.119, 6.748, 12.01], [2.051, 2.419, 14.606], [8.162, 2.635, 14.686], [1.279, 3.904, 15.914], [2.828, 4.926, 14.896], [3.989, 3.054, 14.054], [8.74, 0.306, 16.568], [9.287, 1.619, 18.834], [1.017, 6.478, 11.534], [9.744, 5.873, 18.488], [7.09, 2.826, 16.47], [1.423, 3.949, 10.428], [0.439, 0.388, 15.217], [2.56, 5.675, 19.419], [8.778, 3.949, 17.182], [5.46, 8.139, 15.19], [8.013, 7.869, 12.257], [9.18, 7.211, 16.332], [9.552, 6.584, 12.439]]}, "structure_after_r2SCAN": {"cell_angstrom": [10.5, 10.5, 29.0], "elements": "O Si Si O Si Si O O O O O O O O Si Si O Si O O Si O Si O O O O O O O O O Si Si Si Si O Si O O O O O O O O O Si Si Si O O Si O Si Si Si O O Si O Si O O O O O O O O Si O O O O Hf O Hf Hf O O Hf O O Hf O O O O O O O O O Hf O O O O Hf Hf O Hf Hf Hf O O Hf O Hf O O Hf Hf Hf O Hf O Hf Hf O Hf O O O O O O O O O O O O Hf O O Hf O O Hf Hf O O O O O O In O In O O In O In In O In O In In O O", "tags": "00111101010010011110101010000111100000111001111110000100010111100000100121211221211121122222111212121221122221222221121211111112212111122221121211111111111111111111", "positions_angstrom": [[3.792, 8.636, 7.873], [7.759, 6.128, 6.14], [9.975, 1.21, 9.716], [5.914, 7.991, 12.81], [0.295, 8.636, 9.249], [1.475, 0.677, 14.3], [2.529, 9.743, 5.944], [4.106, 5.044, 10.04], [0.84, 8.974, 7.747], [9.684, 7.35, 9.232], [9.82, 1.981, 8.276], [0.315, 0.647, 6.256], [1.584, 0.104, 12.78], [5.934, 2.507, 5.85], [5.158, 8.145, 8.614], [7.559, 0.175, 11.098], [9.993, 4.339, 14.154], [3.131, 1.388, 9.224], [2.772, 0.165, 15.168], [5.305, 6.587, 8.232], [3.038, 0.185, 12.045], [7.894, 6.068, 7.751], [4.809, 5.278, 11.478], [7.062, 10.428, 5.804], [6.563, 3.151, 9.963], [6.581, 5.103, 5.692], [7.075, 1.338, 8.002], [5.059, 8.904, 5.567], [7.426, 7.683, 5.731], [2.957, 0.349, 10.447], [7.613, 0.354, 12.689], [6.136, 0.628, 10.464], [7.448, 4.228, 10.816], [0.003, 4.905, 6.279], [1.467, 10.311, 7.029], [2.9, 5.617, 6.073], [6.392, 8.9, 7.872], [5.436, 4.038, 6.157], [1.129, 6.788, 13.435], [5.117, 8.317, 10.22], [0.487, 2.059, 10.622], [0.161, 3.307, 6.126], [8.515, 2.015, 5.953], [6.44, 5.531, 11.158], [3.938, 1.352, 12.655], [10.287, 10.118, 9.669], [4.669, 4.138, 12.528], [8.407, 3.882, 13.848], [6.092, 1.701, 9.251], [7.073, 1.446, 6.384], [10.377, 5.223, 7.878], [4.625, 1.343, 8.581], [3.629, 8.592, 6.237], [8.68, 4.874, 9.92], [6.535, 8.962, 6.233], [9.963, 1.967, 6.656], [4.356, 5.309, 8.497], [3.344, 7.327, 14.892], [9.2, 5.596, 5.558], [2.128, 6.358, 14.683], [2.84, 2.922, 9.563], [4.651, 8.106, 11.759], [1.364, 8.077, 10.316], [1.372, 5.433, 5.605], [4.016, 4.548, 5.486], [2.956, 5.472, 7.699], [5.168, 4.098, 7.773], [2.117, 0.875, 8.103], [7.79, 5.283, 14.525], [3.246, 7.139, 5.666], [9.157, 5.873, 8.731], [8.55, 1.286, 10.452], [3.782, 7.089, 23.101], [0.835, 6.375, 15.786], [0.284, 9.903, 23.056], [5.368, 7.689, 18.412], [3.387, 0.844, 17.841], [0.284, 3.284, 21.566], [3.784, 8.535, 21.579], [4.859, 2.227, 15.39], [5.536, 4.698, 21.085], [2.052, 2.295, 18.528], [2.012, 4.136, 17.494], [6.102, 9.933, 15.036], [3.783, 3.283, 21.568], [0.783, 2.082, 16.887], [7.881, 9.164, 10.668], [5.536, 9.948, 21.095], [0.283, 4.649, 23.041], [7.281, 9.903, 23.056], [7.286, 4.65, 23.041], [2.034, 4.697, 21.085], [7.2, 3.412, 19.464], [8.081, 3.771, 12.236], [2.523, 9.44, 18.265], [7.281, 1.845, 23.097], [9.366, 9.113, 18.203], [7.281, 7.09, 23.1], [5.963, 4.32, 16.998], [5.533, 5.945, 22.671], [-0.177, 7.477, 17.507], [3.782, 1.843, 23.099], [0.284, 8.537, 21.582], [7.602, 5.73, 16.888], [8.089, 10.202, 14.442], [2.034, 2.168, 21.284], [9.034, 7.422, 21.29], [7.283, 8.536, 21.58], [9.032, 9.949, 21.1], [5.457, 4.459, 18.918], [5.533, 7.422, 21.288], [2.033, 9.95, 21.097], [9.033, 5.944, 22.671], [9.032, 0.702, 22.68], [2.033, 5.945, 22.671], [1.404, 7.382, 18.747], [9.08, 3.595, 18.793], [0.283, 1.845, 23.096], [-0.12, 0.287, 17.042], [5.533, 0.698, 22.678], [8.628, 8.393, 13.866], [7.735, -0.032, 18.35], [6.732, 6.107, 18.72], [6.141, 7.178, 16.518], [0.451, 3.291, 19.494], [3.691, 9.22, 12.332], [6.191, 0.954, 17.478], [9.032, 2.17, 21.286], [3.787, 9.901, 23.053], [4.256, 8.967, 17.05], [3.784, 4.649, 23.042], [3.843, 8.589, 19.512], [1.065, 9.096, 16.837], [1.136, 0.391, 18.751], [9.65, 6.518, 14.296], [9.034, 4.697, 21.084], [5.532, 2.17, 21.285], [7.282, 3.284, 21.567], [2.034, 7.423, 21.289], [3.722, 3.349, 19.415], [4.522, 0.407, 16.188], [2.033, 0.7, 22.679], [6.843, 8.859, 19.278], [0.283, 7.089, 23.1], [4.176, 6.043, 18.757], [3.995, 6.63, 11.918], [1.67, 2.312, 14.231], [7.956, 2.478, 14.515], [0.955, 3.756, 15.634], [2.534, 4.782, 14.603], [3.677, 3.005, 13.876], [8.397, 0.059, 16.409], [9.013, 1.477, 18.484], [0.868, 6.434, 11.395], [9.405, 5.696, 18.202], [6.809, 2.577, 16.236], [1.298, 3.89, 10.412], [-0.01, 0.292, 14.901], [2.204, 5.5, 19.047], [8.506, 3.772, 16.896], [5.212, 8.038, 14.916], [7.805, 7.676, 11.972], [8.884, 7.122, 16.084], [9.377, 6.439, 12.232]]}, "run_times": ["melt and quench of 2 cells with the learned potential PET-MAD, 64 runs (164 atoms): 2,241 to 4,167 s each on 4 vCPUs (AMD EPYC, Intel Xeon).", "r²SCAN relaxation, 127 runs (164 atoms): 98 to 1,196 s each on 16 vCPUs (AMD EPYC, Intel Xeon).", "HSE06 single point, 4 runs (164 atoms): 420 to 508 s each on 16 vCPUs (AMD EPYC)."]}